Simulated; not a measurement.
{"formula": "La2MoCrC3", "space_group": "Cm", "property": "altermagnetism and spin splitting", "method": {"name": "r²SCAN", "program": "dft", "known_error": "Its classing of a given order agreed with a second analysis for all 137 antiferromagnets in our tests, so it is as sure as the calculated order and structure."}, "notes": ["The remaining notes are on the crystal's structure and ground state.", "r²SCAN puts the magnetic metals Cr, Fe and Co too low in energy beside many of their compounds, so one that has been made can seem unstable, most of all where that element is among its competing phases.", "r²SCAN can give a metal moments that are too large, or that the real one lacks, and can choose the wrong order."], "values": {"is_altermagnet": false, "largest_spin_moment_within_a_sphere_μB": 1.39}, "structure": {"cell": {"a": 12.197, "b": 3.49, "c": 5.971, "beta": 118.66}, "sites": [["La", "2a", 0, 0, 0], ["La", "2a", 0.2003, 0, 0.6163], ["Mo", "2a", 0.434, 0, 0.4819], ["Cr", "2a", 0.7658, 0, 0.115], ["C", "2a", 0.3456, 0, 0.0878], ["C", "2a", 0.6046, 0, 0.8154], ["C", "2a", 0.8464, 0, 0.5087]], "relaxed_in": "r²SCAN", "starting_structure": "a calculated one from the Open Quantum Materials Database"}, "ground_state": {"method": "r²SCAN", "program": "dft", "energy_above_hull_meV_per_atom": 60, "magnetic_order": "antiferromagnetic"}, "notes_on_the_results": {"notes": ["In the calculated order, spins are parallel out to 5.97 Å, and opposed in all of the Cr–Cr pairs at 6.34 Å and in all at 6.40 Å. The real crystal's pattern can be another.", "It isn't an altermagnet, since a translation takes one spin's atoms to the other's, which makes the two spins' bands the same at every k-point. None of the orders that were searched is one."]}}